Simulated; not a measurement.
{"material": "amorphous SiO₂/largely crystalline HfO₂ with an oxide layer of B, at 10.9×10¹⁴ cations/cm²", "family": "thinner and thicker dipole layers between amorphous silica and largely crystalline hafnia", "design": {"dopant": "B", "codopant": null, "share": 50, "cations": 12}, "added_cations_1e14_per_cm2": {"B": 10.88}, "method": "Learned potentials made this structure. NEP89 quenched the two films, and PET-MAD relaxed them, and then, with every mass set to 25 u, melted the middle of the stack at 5000 K, held it at 3200 K for 4.5 ps, cooled it to 1400 K in 9 ps and then to 100 K, and relaxed it. r²SCAN at 500 eV (PAW, Γ point, dipole correction) then relaxed it for up to 12 steps, towards 0.12 eV/Å. Atoms tagged 0 stayed where the potentials put them, and those tagged 2 moved as one body. The undoped stacks' and crystalline oxides' values were calculated beforehand in the DFT code, with the same PAW files. A threshold shift is the vacuum step of a blank, which is the same stack with a layer of HfO₂, less this stack's. The blank's layer has as many cations as this one. What HSE06 adds to the blank is taken from a blank with eight. No cell was tested for whether bonds still join the silica to the hafnia.", "check_against_measurements": "At this dose the method failed its check. With La, Al and Y, mean shifts from the blank were 0.37 V off, where predicting no shift gives 0.29, though the three came out in the measured order. From the stack with no layer, which wasn't the check's zero, they were 0.20 V off. The measured values were interpolated or scaled from other doses, and the other elements and quantities are unchecked at this one. No measured shift was compared for B.", "limits": "There is no silicon channel, gate metal or fixed charge, and the layer was put at the interface by hand. The potentials have no explicit long-range electrostatics. PET-MAD's energies favour large dipoles more than r²SCAN's do, so it probably exaggerates differences between layers. The slab's free faces can set its gap. The melt's height is fixed by an assumed volume for each oxide, which the added thickness mostly repeats.", "note": "This is one small glass. Its step scatters from glass to glass by 0.6 to 1.2 V, depending on the layer, so only the mean of many is a prediction. A state's shares are as the DFT code divides it among the atoms, and another division would give other shares.", "zero_of_the_shifts": "The blank only adds HfO₂ to HfO₂, which should shift nothing, yet its vacuum step lies 0.41 ± 0.05 V from that of the stack with no layer, for an unknown cause. So the zero of these shifts is unsure by about that much, and those from the blank were mostly more negative than the measured ones. This layer's mean shift is negative from the blank and positive from the stack with no layer, so the calculation doesn't show which way it moves a threshold.", "threshold_shift_of_all_cells_V": {"mean": -0.184, "standard_error": 0.105, "cells": 127, "mean_from_the_stack_with_no_layer": 0.22}, "r2SCAN": {"vacuum_step_hafnia_less_silica_eV": -2.67, "slab_gap_eV": 3.817, "highest_filled_state_shares": {"O": 0.95, "Si": 0.02, "Hf": 0.0, "B": 0.02}, "lowest_empty_state_shares": {"O": 0.39, "Si": 0.0, "Hf": 0.61, "B": 0.0}, "threshold_shift_V": 1.385, "largest_force_left_eV_per_angstrom": 0.087, "dopants": {"B": {"effective_coordination_number": 2.98, "oxygen_bond_angstrom": 1.365, "share_of_its_oxygens_on_Si": 0.29, "share_of_its_oxygens_on_Hf": 0.43}}, "Si_O_Si_bridges": 44, "oxygens_on_one_Si": 8, "O_O_bonds": 0}, "structure_from_the_learned_potentials": {"cell_angstrom": [10.5, 10.5, 30.0], "elements": "O O Si Si Si Si O Si O O O Si O O O O O O O O Si Si Si Si O O O O O O O Si O O O O O O Si O Si O O O Si Si Si Si O O Si Si Si O O O Si O O O O O O Si Si Si O O O O O O Hf O O O Hf O Hf O O Hf Hf O Hf O O O O Hf O Hf Hf O O O O O O O O O O O O O O O O Hf O O Hf Hf O Hf O O O O Hf Hf Hf O Hf Hf Hf Hf O O O O O O Hf O O O O Hf Hf O O Hf O O O O O B O O O O O B B B O B B O O O O O B B O B O B B B", "tags": "010000111110011101010010010000100010011011011011111011111011000100110000112111222221222122211122112221212111111212222112121212211211222112112121111111111111111111111111111111", "positions_angstrom": [[1.488, 1.186, 7.066], [2.055, 1.332, 11.657], [5.208, 3.607, 6.41], [2.001, 6.512, 8.631], [0.108, 1.765, 7.76], [2.524, 10.424, 6.84], [0.778, 3.644, 11.102], [8.568, 1.029, 11.914], [3.963, 3.067, 12.097], [3.903, 1.527, 9.99], [7.4, 2.046, 11.474], [10.142, 4.735, 8.06], [2.964, 9.984, 8.359], [9.387, 8.063, 10.187], [4.489, 9.343, 10.12], [8.014, 0.426, 13.295], [0.076, 7.246, 5.266], [4.836, 8.105, 12.455], [6.92, 10.474, 6.278], [5.828, 10.484, 14.657], [5.449, 0.636, 6.612], [6.545, 5.991, 6.552], [4.672, 4.514, 11.829], [3.738, 6.014, 6.275], [5.057, 3.62, 8.026], [6.858, 3.938, 9.865], [7.717, 6.801, 5.796], [5.443, 2.107, 5.933], [2.614, 6.814, 5.442], [1.752, 9.341, 5.908], [1.659, 7.319, 10.062], [5.653, 4.68, 9.09], [9.348, 0.839, 7.251], [1.266, 7.563, 7.635], [6.831, 9.056, 11.023], [9.539, 5.99, 7.24], [3.376, 6.123, 7.86], [4.688, 0.324, 12.13], [10.002, 4.639, 10.963], [9.103, 8.836, 6.381], [5.272, 9.347, 11.523], [0.376, 1.688, 9.403], [10.342, 3.314, 7.28], [10.048, 1.645, 12.057], [7.32, 3.645, 11.378], [9.23, 7.217, 6.196], [3.678, 1.549, 11.596], [7.257, 0.707, 14.691], [4.566, 4.994, 10.248], [9.36, 4.544, 9.456], [0.723, 2.02, 11.001], [4.172, 0.146, 9.237], [0.527, 8.742, 13.891], [8.735, 4.228, 11.869], [10.452, 6.077, 11.499], [0.431, 8.546, 12.256], [0.26, 7.563, 10.964], [7.96, 9.428, 8.475], [1.416, 0.951, 15.832], [8.838, 0.023, 10.697], [6.523, 4.466, 5.984], [3.907, 4.44, 5.847], [3.986, 0.092, 6.092], [8.195, 9.201, 10.077], [1.427, 7.761, 6.018], [8.323, 10.082, 7.049], [6.194, 4.299, 12.321], [4.14, 5.784, 12.614], [5.176, 6.732, 6.085], [1.083, 5.178, 8.671], [6.45, 5.825, 8.202], [5.37, 0.556, 8.232], [7.524, 1.677, 20.532], [10.346, 4.767, 15.119], [7.54, 4.218, 22.912], [4.0, 10.289, 19.219], [6.046, 9.626, 19.27], [5.988, 8.981, 17.46], [7.541, 7.999, 24.29], [0.545, 6.752, 22.709], [4.04, 4.224, 22.921], [5.791, 5.334, 23.195], [4.039, 8.002, 24.296], [9.231, 5.841, 20.905], [5.791, 0.09, 23.203], [0.541, 4.223, 22.921], [9.29, 1.453, 24.683], [7.676, 3.523, 20.074], [2.29, 1.458, 24.69], [4.04, 2.754, 24.314], [5.791, 1.455, 24.681], [0.729, 6.627, 20.594], [7.292, 6.781, 20.54], [2.439, 2.628, 20.043], [2.291, 9.15, 24.727], [2.29, 3.902, 24.734], [5.431, 2.205, 19.435], [9.546, 9.212, 17.103], [9.287, 3.898, 24.732], [0.543, 9.477, 22.911], [4.033, 1.505, 22.728], [5.745, 5.532, 21.103], [2.289, 6.708, 24.674], [5.861, 0.394, 21.085], [7.539, 1.5, 22.726], [7.64, 0.45, 18.947], [0.686, 0.246, 18.996], [3.55, 6.011, 18.754], [8.527, 6.219, 15.602], [6.986, 5.858, 16.744], [7.88, 8.578, 19.852], [4.028, 6.753, 22.71], [9.361, 9.717, 18.983], [0.542, 8.0, 24.295], [5.793, 9.146, 24.722], [2.291, 0.096, 23.208], [7.541, 9.473, 22.904], [2.339, 5.435, 21.145], [5.491, 7.943, 20.255], [4.039, 9.477, 22.911], [2.151, 9.293, 19.247], [0.54, 2.753, 24.315], [3.943, 1.352, 20.56], [9.292, 6.703, 24.663], [0.672, 1.558, 20.543], [9.29, 5.334, 23.195], [2.29, 5.34, 23.199], [4.028, 6.557, 20.623], [2.186, 5.689, 16.963], [5.794, 3.9, 24.733], [10.072, 2.821, 19.631], [2.273, 0.205, 21.095], [5.789, 6.706, 24.661], [0.542, 1.505, 22.728], [7.54, 2.751, 24.311], [0.606, 5.263, 19.138], [9.305, 0.513, 20.998], [9.289, 9.143, 24.72], [1.989, 5.252, 14.178], [9.153, 4.491, 19.113], [9.292, 0.09, 23.204], [2.483, 7.93, 20.641], [7.539, 6.746, 22.707], [2.292, 4.132, 18.316], [8.169, 0.084, 15.863], [4.092, 3.394, 17.896], [0.188, 8.301, 19.64], [0.827, 7.292, 14.549], [7.041, 2.288, 14.996], [2.196, 0.28, 14.926], [5.552, 7.077, 16.18], [9.0, 4.505, 17.106], [1.475, 3.081, 14.846], [6.005, 2.168, 17.145], [2.538, 7.973, 17.818], [4.564, 10.232, 15.088], [6.415, 2.897, 16.046], [5.289, 8.373, 16.449], [4.325, 9.082, 15.777], [1.389, 2.316, 15.974], [9.179, 9.658, 15.866], [2.965, 7.408, 13.717], [6.238, 4.236, 16.05], [9.713, 9.261, 14.671], [1.7, 9.827, 14.116], [3.54, 0.599, 14.84], [5.17, 2.644, 18.137], [4.005, 7.098, 12.912], [7.482, 5.952, 18.734], [1.099, 4.399, 14.756], [1.305, 2.892, 17.201], [9.36, 5.178, 15.923], [1.941, 6.608, 14.175], [2.754, 6.626, 17.738]]}, "structure_after_r2SCAN": {"cell_angstrom": [10.5, 10.5, 30.0], "elements": "O O Si Si Si Si O Si O O O Si O O O O O O O O Si Si Si Si O O O O O O O Si O O O O O O Si O Si O O O Si Si Si Si O O Si Si Si O O O Si O O O O O O Si Si Si O O O O O O Hf O O O Hf O Hf O O Hf Hf O Hf O O O O Hf O Hf Hf O O O O O O O O O O O O O O O O Hf O O Hf Hf O Hf O O O O Hf Hf Hf O Hf Hf Hf Hf O O O O O O Hf O O O O Hf Hf O O Hf O O O O O B O O O O O B B B O B B O O O O O B B O B O B B B", "tags": "010000111110011101010010010000100010011011011011111011111011000100110000112111222221222122211122112221212111111212222112121212211211222112112121111111111111111111111111111111", "positions_angstrom": [[1.488, 1.186, 7.066], [2.112, 1.283, 11.642], [5.208, 3.607, 6.41], [2.001, 6.512, 8.631], [0.108, 1.765, 7.76], [2.524, 10.424, 6.84], [0.835, 3.605, 11.079], [8.709, 0.902, 11.84], [3.929, 3.085, 12.115], [3.937, 1.543, 9.981], [7.556, 1.87, 11.265], [10.142, 4.735, 8.06], [2.964, 9.984, 8.359], [9.364, 7.913, 10.114], [4.507, 9.353, 10.125], [8.155, 0.296, 13.218], [0.076, 7.246, 5.266], [4.911, 8.153, 12.437], [6.92, 10.474, 6.278], [6.009, 10.062, 14.492], [5.449, 0.636, 6.612], [6.545, 5.991, 6.552], [4.804, 4.446, 11.884], [3.738, 6.014, 6.275], [5.057, 3.62, 8.026], [6.875, 3.895, 9.823], [7.717, 6.801, 5.796], [5.443, 2.107, 5.933], [2.614, 6.814, 5.442], [1.752, 9.341, 5.908], [1.667, 7.293, 10.061], [5.653, 4.68, 9.09], [9.348, 0.839, 7.251], [1.266, 7.563, 7.635], [6.887, 9.097, 10.993], [9.539, 5.99, 7.24], [3.376, 6.123, 7.86], [4.778, 0.372, 12.11], [10.033, 4.567, 10.95], [9.103, 8.836, 6.381], [5.338, 9.392, 11.498], [0.394, 1.668, 9.396], [10.342, 3.314, 7.28], [10.139, 1.591, 12.049], [7.396, 3.47, 11.281], [9.23, 7.217, 6.196], [3.723, 1.565, 11.586], [7.358, 0.42, 14.602], [4.637, 4.987, 10.32], [9.371, 4.516, 9.455], [0.79, 1.984, 10.976], [4.172, 0.146, 9.237], [0.571, 8.493, 13.822], [8.777, 4.09, 11.837], [10.468, 6.005, 11.494], [0.373, 8.471, 12.204], [0.244, 7.483, 10.919], [7.96, 9.428, 8.475], [1.667, 0.749, 15.742], [9.061, -0.151, 10.69], [6.523, 4.466, 5.984], [3.907, 4.44, 5.847], [3.986, 0.092, 6.092], [8.253, 9.133, 10.044], [1.427, 7.761, 6.018], [8.323, 10.082, 7.049], [6.277, 3.962, 12.314], [4.634, 5.788, 12.738], [5.176, 6.732, 6.085], [1.083, 5.178, 8.671], [6.45, 5.825, 8.202], [5.37, 0.556, 8.232], [7.661, 1.383, 20.489], [10.75, 4.311, 15.088], [7.738, 3.941, 22.865], [4.178, 10.027, 19.171], [6.208, 9.326, 19.187], [6.049, 8.759, 17.374], [7.738, 7.722, 24.244], [0.743, 6.475, 22.662], [4.238, 3.946, 22.874], [5.989, 5.057, 23.148], [4.236, 7.725, 24.25], [9.448, 5.565, 20.87], [5.988, -0.187, 23.157], [0.738, 3.946, 22.874], [9.488, 1.176, 24.637], [8.032, 3.188, 20.015], [2.487, 1.181, 24.644], [4.238, 2.477, 24.268], [5.988, 1.178, 24.634], [0.94, 6.402, 20.557], [7.505, 6.483, 20.461], [2.682, 2.347, 20.046], [2.488, 8.873, 24.681], [2.488, 3.625, 24.687], [5.668, 1.966, 19.484], [9.622, 8.951, 17.08], [9.484, 3.621, 24.686], [0.741, 9.2, 22.864], [4.23, 1.228, 22.681], [5.956, 5.241, 21.052], [2.487, 6.43, 24.628], [6.033, 0.063, 21.049], [7.737, 1.223, 22.679], [7.797, 0.166, 18.907], [0.878, -0.01, 18.933], [3.726, 5.796, 18.698], [8.861, 5.774, 15.355], [7.392, 5.521, 16.633], [8.068, 8.294, 19.794], [4.226, 6.476, 22.664], [9.534, 9.469, 18.957], [0.74, 7.723, 24.249], [5.99, 8.869, 24.676], [2.488, -0.181, 23.162], [7.738, 9.196, 22.858], [2.538, 5.157, 21.094], [5.694, 7.63, 20.16], [4.236, 9.2, 22.864], [2.338, 9.027, 19.181], [0.738, 2.476, 24.269], [4.137, 1.058, 20.531], [9.489, 6.426, 24.616], [0.892, 1.292, 20.48], [9.488, 5.057, 23.148], [2.488, 5.063, 23.153], [4.235, 6.263, 20.559], [2.407, 5.403, 16.884], [5.991, 3.623, 24.687], [10.525, 2.67, 19.506], [2.46, -0.08, 21.058], [5.986, 6.429, 24.615], [0.74, 1.228, 22.682], [7.738, 2.474, 24.265], [0.83, 5.126, 19.056], [9.495, 0.304, 20.918], [9.487, 8.866, 24.674], [2.241, 5.048, 13.949], [9.44, 4.245, 19.044], [9.49, -0.187, 23.157], [2.705, 7.66, 20.571], [7.736, 6.469, 22.66], [2.485, 3.894, 18.326], [8.265, -0.166, 15.804], [4.326, 3.22, 17.999], [0.378, 8.086, 19.65], [0.911, 6.991, 14.346], [7.026, 1.962, 14.961], [2.369, -0.038, 14.871], [6.003, 6.783, 16.145], [9.343, 4.263, 17.037], [2.09, 2.894, 14.834], [6.08, 1.831, 17.155], [2.674, 7.716, 17.744], [4.75, 9.773, 14.925], [6.524, 2.561, 16.069], [5.539, 8.03, 16.333], [4.556, 8.568, 15.544], [1.795, 2.1, 15.911], [9.253, 9.392, 15.833], [2.862, 7.231, 13.159], [6.508, 3.907, 16.164], [9.767, 8.938, 14.66], [1.762, 9.53, 14.128], [3.729, 0.154, 14.778], [5.359, 2.402, 18.181], [4.146, 7.054, 12.752], [7.778, 5.671, 18.662], [1.526, 4.127, 14.656], [1.641, 2.63, 17.149], [9.726, 4.812, 15.781], [2.01, 6.38, 13.831], [2.925, 6.368, 17.655]]}, "run_times": ["melt and quench of 2 cells with the learned potential PET-MAD, 64 runs (174 atoms): 2,327 to 4,877 s each on 4 vCPUs (AMD EPYC, Intel Xeon).", "r²SCAN relaxation, 128 runs (174 atoms): 106 to 581 s each on 16 vCPUs (AMD EPYC, Intel Xeon).", "HSE06 single point, 4 runs (174 atoms): 406 to 969 s each on 16 vCPUs (AMD EPYC, Intel Xeon)."]}